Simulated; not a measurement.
{"formula": "Zr2PS2", "space_group": "R-3m", "property": "optical response and colour of a metal", "method": {"name": "r²SCAN+rVV10", "program": "dft", "known_error": "In our tests on 21 metals, its reflectance near 633 nm missed the measured one by 4 percentage points in the median, but by 19 to 28 in copper, TiN and AuAl₂, and in an earlier test by 38 in VN."}, "notes": ["The spectrum is that of independent particles, without local fields or spin–orbit coupling. The free electrons' damping isn't calculated, but taken as 0.1 eV. The transitions between bands are smeared by 0.1 eV, and their lifetimes, which would smooth peaks and dips, are left out.", "A reflectance is a flat surface's at normal incidence, and the colour is that of its mirror reflection in daylight. They and ε are means over polarisations. The film is free-standing and has that mean ε, and the sunlight is AM1.5G. The sphere is far smaller than the wavelength, and a value for a range is a mean over photon energy. The dip is the lowest clear local minimum from 390 to 750 nm, and its place is only rough.", "Local fields would change ε most for light polarised perpendicular to its layers.", "The lowest plasmon is taken as the first energy at which ε₁ rises through zero with an ε₂ under 2, or under 5 if that zero is sharp. The strongest peak of energy loss can lie far higher. Over 8 eV ε₁ often grazes zero, so the plasmon can be many eV wide, and another zero could have counted. Its energy hasn't been tested against measurement."], "values": {"unscreened_plasma_energy_of_free_electrons_eV": 3.55, "least_unscreened_plasma_energy_over_polarisations_eV": 1.17, "polarisation_of_plasmon_and_onset": "across c", "lowest_plasmon_eV": 8.31, "interband_onset_eV": 0.68, "reflectance_percent": {"450 nm": 31, "550 nm": 23, "633 nm": 39, "650 nm": 42}, "permittivity_at_633_nm": {"ε1": -0.14, "ε2": 8.0}, "dip_in_reflectance": {"wavelength_nm": 560, "reflectance_percent": 22}, "interband_ε2": {"0.5 eV": 0.05, "0.75 eV": 1.3, "1 eV": 4.0, "1.25 eV": 9.6, "1.5 eV": 17, "2 eV": 6.9, "3 eV": 7.8, "5 eV": 11}, "plasmonic_quality_−ε1/ε2_at_633_nm": 0.02, "colour_CIELAB": {"L*": 58, "a*": 13, "b*": -6, "C*": 14}, "sunlight_absorbed_by_an_opaque_piece_percent": 59, "daylight_through_a_10_nm_film_percent": 58, "width_of_hyperbolic_range_eV": 0.51, "absorption_of_a_small_sphere_in_water_um2_per_um3": {"400 to 700 nm": 14, "700 to 1350 nm": 7.1}, "mean_interband_ε2_from_800_to_2500_nm": 6.4}, "structure": {"cell": {"a": 3.679, "c": 26.827}, "sites": [["Zr", "6c", 0, 0, 0.3917], ["P", "3a", 0, 0, 0], ["S", "6c", 0, 0, 0.2212]], "relaxed_in": "r²SCAN+rVV10", "starting_structure": "a calculated one, made by putting other elements into a structure from the Materials Project or the Crystallography Open Database and relaxing it with the learned potential PET-OMat"}, "ground_state": {"method": "r²SCAN+rVV10", "program": "dft", "energy_above_hull_meV_per_atom": 36, "magnetic_order": "none"}, "notes_on_the_results": {"notes": ["The free electrons' plasma energy is 3.55 eV (4.3 across c and 1.2 along c). The plasmon is given for light polarised across c, where the crystal conducts best. That polarisation's ε₁ first rises through zero at 0.95 eV, but with an ε₂ of 6.5 that is too damped to count as a plasmon. The lowest zero that is sharp, or has little loss, is the plasmon at 8.31 eV.", "Up to 8 eV, the mean ε₂ of the transitions between bands has local peaks of 18 at 1.6 eV, 11 at 5.1 eV and 6.5 at 7.1 eV. For light polarised across c, the ε₂ of the transitions between bands first reaches 1 at 0.68 eV. A clear window, in which it stays under 1 just above the plasmon, is looked for only where the plasmon lies under 5 eV.", "At 633 nm, by axis, ε is 0.57 + 7.3i across c and −1.5 + 9.4i along c. Depending on the polarisation, it reflects 35% across c and 45% along c, a contrast of 10 points.", "Between 0.5 and 5 eV, a small sphere of it in water absorbs with its most prominent peak at 2.03 eV, where its cross-section for each volume is 23 μm² per μm³ and ε is −0.42 + 6.9i for the polarisation that absorbs most. By 5 eV that cross-section has risen further, to 38. The sphere's plasmon needs ε₁ near −3.5 and a small ε₂.", "From 0.33 eV to 0.84 eV the crystal is hyperbolic: ε₁ is negative for one polarisation and positive for another, and in both larger in size than ε₂. The loss matters least at 0.54 eV, where ε is −44 + 11i across c and 11 + 0.85i along c. Its lower end is set by the positive ε₁, and just beyond it ε is 3.1 + 3.8i along c. Its upper end is set by the negative ε₁, and just beyond it ε is −6.0 + 6.0i across c."]}, "run_times": {"this_property": ["r²SCAN+rVV10 single point with independent-particle optics (5 atoms, 722 k-points, 361-point k-mesh for the optics, 62 bands, k·p interpolation between the k-points): 30 s on 4 vCPUs (AMD EPYC)."]}}